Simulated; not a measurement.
{"formula": "BaSr2AlO", "space_group": "P4/mmm", "property": "electric field gradients and quadrupole couplings", "method": {"name": "r²SCAN+rVV10", "program": "dft", "known_error": "In our tests on 74 crystals, none a known magnet or with a U, 83 quadrupole couplings lay typically 10% from the measured ones, but small ones can be far off, and in four salts with nearly degenerate d orbitals Fe's Mössbauer splittings were mostly 1.6 to 3 times too large."}, "notes": ["The gradients are for atoms at rest. Vzz is the tensor's principal value of largest size. A coupling is the size of eQVzz/h, for the isotope's tabulated quadrupole moment Q (Stone, IAEA, INDC(NDS)-0833, 2021).", "The remaining notes are on the crystal's structure and ground state.", "r²SCAN+rVV10 can give a metal moments that are too large, or that the real one lacks, and can choose the wrong order."], "caution": "Some of these results are doubtful; see the notes after them.", "values": {"sites": {"Ba": {"Vzz_1e21_V_per_m2": -9.32, "asymmetry": 0.32, "isotope": "137Ba", "quadrupole_coupling_size_MHz": 53.2, "highest_NQR_line_MHz": 27.1}, "Sr": {"Vzz_1e21_V_per_m2": -10.0, "asymmetry": 0.06, "isotope": "87Sr", "quadrupole_coupling_size_MHz": 74.0, "highest_NQR_line_MHz": 12.3}, "Al": {"Vzz_1e21_V_per_m2": 1.31, "asymmetry": 0.93, "Vzz_axis": "at right angles to c", "isotope": "27Al", "quadrupole_coupling_size_MHz": 4.65, "highest_NQR_line_MHz": 1.24}, "O": {"Vzz_1e21_V_per_m2": 0.91, "asymmetry": 0.84, "isotope": "17O", "quadrupole_coupling_size_MHz": 0.563, "highest_NQR_line_MHz": 0.153}}}, "structure": {"cell": {"a": 5.139, "c": 5.48}, "sites": [["Ba", "1a", 0, 0, 0], ["Sr", "2e", 0, 0.5, 0.5], ["Al", "1c", 0.5, 0.5, 0], ["O", "1b", 0, 0, 0.5]], "relaxed_in": "r²SCAN+rVV10", "starting_structure": "a calculated one from the Alexandria database"}, "ground_state": {"method": "r²SCAN+rVV10", "program": "dft", "energy_above_hull_meV_per_atom": 58, "magnetic_order": "antiferromagnetic"}, "notes_on_the_results": {"notes": ["By Löwdin's projections, Al's p orbital along the axis of Vzz holds 0.70 electrons, and the two across it 0.83 each on average. These counts move charge from anions to cations, so they compare only between sites with like neighbours, and to about 0.03 electron. In our tests an imbalance of under 0.2 electron followed the gradient poorly.", "At Ba, Sr and O, a coarser mesh of k-points may change the gradient by up to a quarter, or by 0.04 × 10²¹ V/m² where it is small.", "The gradients are those of the magnetic state, whose order, uneven filling of the orbitals or slight distortion can give a site a gradient or an asymmetry that the structure's symmetry forbids. Where it makes a site's atoms differ, the largest is given. Vzz runs from −9.32 to −8.35 at Ba, from −10.0 to −8.3 at Sr and from +0.86 to +0.91 at O. An NQR line leaves out the hyperfine field of that order, which would split it.", "Where the asymmetry is near 1, Vzz's sign and axis say little.", "The remaining notes are on the crystal's structure and ground state.", "In its magnetic order, a distortion strains the crystal by up to 0.8%, which is averaged out in the structure that is given."]}, "run_times": {"this_property": ["r²SCAN+rVV10 single point with electric field gradients, 2 runs (20 atoms, spin-polarised): 78 s (160 k-points) and 2.5 min (360 k-points) on 16 vCPUs (AMD EPYC).", "r²SCAN+rVV10 single point (20 atoms, 192 k-points, spin-polarised): 1.9 min on 16 vCPUs (AMD EPYC).", "Together these used 91 vCPU-minutes."]}}